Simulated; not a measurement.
{"material": "amorphous Ta₈₆Ge₁₄ oxide", "family": "optical oxide films and glasses", "design": {"base": "Ta", "second": "Ge", "second_percent": 14, "third": null, "third_percent": 0, "fourth": null, "fourth_percent": 0}, "nominal_atomic_percent": {"Ge": 4.08, "O": 70.85, "Ta": 25.07}, "method": "One cell of this glass, which learned potentials quenched from the melt and DFT then relaxed. One cell's values scatter about the glass's. Springs kept the hot anions from pairing. So fast a quench leaves more disorder than a real glass has, and the composition may really crystallise or unmix. VASP then calculated the cells in r²SCAN+rVV10 at one k-point, without spin. A cell counts as relaxed if no force is over 0.15 eV/Å. A learned potential proposes how the ions follow a strain or a field, and directions in which it slides are pinned. That can leave one cell's modulus a fifth too high. The moduli are Voigt's averages, an upper bound. Neighbours are counted within 1.32 times the cation's usual distance to its three nearest anions, and their means are over the cations. The mean bond length averages each kind of bond's median. The formation energy is from the elements' crystals and molecules, whose runs had their own cutoff and k-meshes, with no correction. The electrons' responses are plain r²SCAN's. The spectrum is of independent electrons on a finer mesh, with the empty bands raised by HSE06's shift. Tauc's line is fitted where α is 30,000 to 200,000 per cm, and no gap is given where it ends well below the cells' lowest transitions. The index is at 633 nm, from ε∞ in a finite field, with that spectrum's dispersion.", "check_against_measurements": {"summary": "Against measurements on dense films and bulk glasses of oxides and oxynitrides, this method's mean error, and its root-mean-square error in a change, were: density 1% low and 5% (45 cases); Young's modulus 18% low and 21% (29 cases); index 1% high and 3% (34 cases); dielectric constant κ 3% low and 37% (76 cases); Tauc gap 13% low and 23% (31 cases, and 1 with no value). Over amorphous materials of all sorts, they were 1% high and 2% for 50 bond lengths, and 1% high and 13% for 53 coordination numbers. No formation energy or thermal conductivity was compared.", "properties": {"density": {"bar": "met", "least_change_taken_as_resolved": "12%"}, "Young's modulus": {"bar": "missed, with an error in a change of 21% (23% among films), against a bar of 11% and 64% for predicting no change", "least_change_taken_as_resolved": "26%"}, "refractive index": {"bar": "missed, with an error in a change of 4.1% among films, against a bar of 3.5% and 19% for predicting no change", "least_change_taken_as_resolved": "7%"}, "dielectric constant κ": {"bar": "missed, with an error in a change of 37% (45% among films), against a bar of 15% and 90% for predicting no change", "least_change_taken_as_resolved": "57%"}, "Tauc gap": {"bar": "missed, with an error in a change of 23%, against a bar of 9% and 39% for predicting no change", "least_change_taken_as_resolved": "26%"}, "mean bond length": {"bar": "missed, with an error in a change of 2.7% among films, against a bar of 2% and 22% for predicting no change", "least_change_taken_as_resolved": "4%"}, "mean coordination number": {"bar": "missed, with an error in a change of 13% (15% among films), against a bar of 10% and 69% for predicting no change", "least_change_taken_as_resolved": "17%"}}}, "atoms_in_the_cell": {"Ge": 4, "O": 68, "Ta": 24}, "density_g_per_cm3": 6.809, "youngs_modulus_gpa": 77.341, "mean_coordination": 5.25, "mean_bond_length_angstrom": 1.919, "formation_energy_ev_per_atom": -2.836, "static_dielectric_constant": 15.676, "refractive_index": 2.009, "tauc_gap_ev": 4.789, "bulk_modulus_gpa": 52.331, "shear_modulus_gpa": 30.846, "electronic_dielectric_constant": 3.881, "hse06_gap_between_levels_at_gamma_ev": 4.925, "failures": [], "structure_from_the_learned_potential": {"cubic_cell_side_angstrom": 11.217, "positions_angstrom": {"Ge": [[10.923, 5.543, 9.994], [8.323, 7.725, 2.813], [4.683, 9.136, 9.003], [9.17, 3.12, 10.755]], "O": [[10.079, 8.344, 0.857], [6.868, 5.045, 4.685], [3.172, 0.876, 6.573], [2.416, 7.886, 9.005], [8.948, 10.644, 0.101], [4.208, 9.54, 7.37], [0.703, 3.593, 2.729], [8.63, 6.479, 5.821], [0.589, 3.189, 7.837], [10.506, 2.659, 0.567], [5.123, 4.342, 2.737], [11.196, 11.185, 1.889], [5.625, 9.83, 2.549], [2.707, 4.687, 1.191], [4.328, 0.614, 1.178], [7.794, 11.005, 5.721], [0.602, 8.652, 3.172], [2.961, 4.439, 4.251], [7.134, 1.077, 7.924], [4.061, 7.202, 2.687], [8.542, 9.45, 2.711], [3.599, 4.629, 9.609], [1.133, 5.746, 5.932], [8.723, 3.919, 7.133], [2.545, 1.749, 9.359], [7.92, 2.783, 4.67], [9.818, 4.201, 9.423], [4.894, 1.217, 9.955], [7.365, 6.892, 1.604], [5.855, 1.486, 3.33], [4.982, 3.033, 5.434], [1.4, 10.725, 5.21], [7.651, 8.14, 10.47], [8.528, 1.116, 2.789], [2.182, 2.074, 0.688], [1.24, 2.905, 5.244], [9.505, 6.7, 10.068], [9.602, 1.768, 9.347], [1.449, 8.071, 0.556], [11.071, 8.874, 9.623], [1.908, 8.373, 6.367], [0.571, 6.082, 8.565], [1.044, 4.144, 10.22], [6.317, 5.908, 7.365], [10.204, 4.459, 4.545], [6.202, 10.036, 9.001], [8.593, 4.612, 0.422], [3.081, 3.557, 7.15], [9.814, 6.853, 2.952], [4.154, 9.897, 4.544], [0.057, 5.642, 0.607], [4.982, 7.379, 5.338], [8.929, 9.939, 8.6], [6.999, 7.834, 4.022], [10.222, 11.021, 4.159], [1.406, 6.093, 3.032], [1.607, 10.871, 11.022], [1.663, 10.348, 8.312], [5.018, 7.47, 9.317], [6.298, 5.553, 10.339], [9.874, 1.624, 6.273], [3.36, 1.496, 3.916], [7.527, 2.425, 10.704], [2.594, 10.586, 2.617], [5.794, 3.676, 8.567], [3.663, 9.925, 10.209], [3.624, 6.114, 7.466], [7.054, 8.668, 6.81]], "Ta": [[2.285, 3.461, 8.826], [1.926, 6.818, 7.384], [9.357, 10.925, 1.922], [8.89, 0.931, 4.799], [3.477, 5.348, 2.686], [2.524, 10.218, 6.74], [5.041, 8.458, 3.726], [1.006, 3.484, 0.917], [7.814, 6.243, 11.108], [6.058, 3.227, 4.012], [9.319, 8.963, 10.4], [3.057, 2.415, 5.561], [10.048, 2.712, 7.86], [1.618, 9.144, 10.145], [6.335, 2.098, 9.286], [0.94, 10.423, 3.429], [6.744, 7.043, 5.966], [0.236, 7.238, 1.825], [4.399, 0.138, 2.986], [0.917, 4.611, 4.433], [7.451, 10.361, 7.654], [5.039, 5.614, 8.804], [3.162, 0.687, 10.898], [8.603, 4.643, 5.432]]}}, "structure_relaxed_by_dft": {"cubic_cell_side_angstrom": 11.174, "positions_angstrom": {"Ge": [[10.921, 5.398, 10.003], [8.287, 7.818, 2.731], [4.757, 9.159, 9.003], [9.077, 3.017, 10.78]], "O": [[10.001, 8.246, 0.768], [6.825, 5.074, 4.691], [3.207, 0.915, 6.587], [2.395, 7.808, 8.93], [8.943, 10.634, 0.041], [4.3, 9.572, 7.362], [0.594, 3.501, 2.826], [8.613, 6.494, 5.817], [0.565, 2.95, 7.916], [10.313, 2.431, 0.717], [5.054, 4.336, 2.75], [0.038, 11.139, 1.803], [5.574, 9.808, 2.495], [2.604, 4.492, 1.251], [4.357, 0.707, 1.159], [7.704, 10.94, 5.608], [0.627, 8.636, 3.15], [2.904, 4.422, 4.275], [7.101, 1.119, 7.826], [3.988, 7.167, 2.622], [8.549, 9.54, 2.599], [3.515, 4.858, 9.618], [1.042, 5.75, 5.958], [8.738, 3.897, 7.169], [2.654, 2.041, 9.552], [7.857, 2.801, 4.735], [9.767, 4.074, 9.444], [4.88, 1.056, 9.824], [7.378, 6.952, 1.505], [5.827, 1.489, 3.388], [4.929, 3.09, 5.443], [1.412, 10.707, 5.175], [7.688, 8.077, 10.26], [8.469, 1.244, 2.76], [2.082, 1.827, 0.909], [1.182, 2.912, 5.299], [9.56, 6.594, 9.898], [9.466, 1.656, 9.4], [1.426, 8.084, 0.538], [11.053, 8.818, 9.521], [2.054, 8.316, 6.276], [0.921, 5.634, 8.643], [0.911, 3.912, 10.385], [6.349, 5.878, 7.321], [10.112, 4.49, 4.525], [6.284, 10.032, 9.016], [8.604, 4.578, 0.46], [2.993, 3.608, 7.165], [9.761, 6.92, 2.959], [4.137, 9.882, 4.539], [0.035, 5.653, 0.638], [4.956, 7.328, 5.252], [8.953, 9.948, 8.463], [6.97, 7.878, 3.956], [10.196, 11.077, 4.05], [1.37, 6.045, 3.04], [1.551, 10.878, 10.815], [1.736, 10.28, 8.217], [5.026, 7.47, 9.282], [6.397, 5.517, 10.215], [9.769, 1.544, 6.278], [3.31, 1.5, 3.925], [7.383, 2.439, 10.687], [2.619, 10.539, 2.547], [5.619, 3.64, 8.542], [3.669, 9.86, 10.217], [3.721, 6.111, 7.312], [6.996, 8.644, 6.779]], "Ta": [[2.193, 3.684, 8.843], [2.026, 6.775, 7.317], [9.361, 11.056, 1.857], [8.807, 0.961, 4.752], [3.378, 5.311, 2.673], [2.61, 10.187, 6.646], [4.982, 8.422, 3.662], [0.932, 3.232, 1.038], [7.899, 6.218, 11.009], [6.017, 3.268, 4.021], [9.301, 8.992, 10.274], [3.02, 2.449, 5.57], [9.967, 2.581, 7.901], [1.631, 9.11, 10.081], [6.263, 2.068, 9.219], [0.96, 10.41, 3.38], [6.723, 7.023, 5.904], [0.199, 7.223, 1.802], [4.399, 0.177, 2.965], [0.863, 4.607, 4.452], [7.433, 10.351, 7.562], [5.06, 5.62, 8.77], [3.165, 0.694, 10.839], [8.557, 4.642, 5.479]]}}, "run_times": ["melt and quench on the learned potential PET-MAD-S 1.6 (with VASP's single points, to correct its pressure), 6 runs (96 to 103 atoms): 6,689 to 8,883 s each on 4 vCPUs (AMD EPYC).", "r²SCAN+rVV10 relaxation in VASP, 6 runs (96 to 103 atoms): 1,375 to 3,792 s each on 16 vCPUs (AMD EPYC).", "r²SCAN response to a field in VASP, 4 runs (96 to 103 atoms): 1,722 to 3,250 s each on 16 vCPUs (AMD EPYC, Intel Xeon).", "r²SCAN response to a field in VASP (again, by damped steps, as the Born charges had missed their sum rule), 2 runs (96 to 103 atoms): 1,772 to 4,249 s each on 16 vCPUs (AMD EPYC, Intel Xeon).", "r²SCAN+rVV10 force constants in VASP, 4 runs (96 to 103 atoms): 1,149 to 1,497 s each on 16 vCPUs (AMD EPYC, Intel Xeon).", "r²SCAN+rVV10 elastic constants in VASP, 6 runs (96 to 103 atoms): 1,519 to 2,651 s each on 16 vCPUs (AMD EPYC, Intel Xeon).", "HSE06 levels in VASP, 4 runs (96 to 103 atoms): 270 to 403 s each on 16 vCPUs (AMD EPYC, Intel Xeon).", "r²SCAN optical spectrum in VASP, 4 runs (96 to 103 atoms): 629 to 1,056 s each on 16 vCPUs (AMD EPYC, Intel Xeon)."]}